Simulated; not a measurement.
{"formula": "Ni5IrGe2", "space_group": "Pbam", "property": "orbital make-up of the electronic states", "method": {"name": "r²SCAN, with Löwdin's projections of the states", "program": "our DFT code", "known_error": "In our tests on 61 crystals, our DFT code and VASP agreed within 0.05 eV on a centre and 1 point on a share nine times in ten, but another choice of orbitals often changes a share by 10 to 60% of itself, and typically moves a centre by 0.1 eV, or by 0.3 for an early metal's d and 0.7 for a metal's p."}, "notes": ["Our DFT code projects the states on free atoms' orbitals, made orthogonal by Löwdin's method, and our own script averages over energy, so counts and shares are approximate.", "A shell's centre is the mean energy of the middle 80% of its filled states, over all its element's atoms, and its marks are the means around their 10% and 90% points. Its count includes its share of the bonds, so a formally empty shell has one too.", "Energies are from the Fermi level, and states are counted down to −12 eV, or −17 for Ge 4s and Ge 4p. A shell may have gaps between its marks, so its centre is a mean and needn't be a level. Weight in a distant band can pull a mark far out, and the centre too.", "Densities of states are of both spins, and are converged to about 5%, except beside narrow peaks and in dips. Those at the Fermi level are averaged over about 0.1 eV, so beside a steep edge they take in its tail.", "The rest of the states lies in shells that aren't named, such as most elements' outer s, or in no orbital, as between the atoms. Most metals' empty p shells aren't projected on, so their neighbours' counts and shares take in part of that weight.", "These states are calculated without spin–orbit coupling, which would split Ir 5d."], "caution": "The crystal's structure or ground state is in some doubt; see the notes after the results.", "values": {"filled_shells": {"Ni 3d": {"electrons_per_atom": 8.8, "centre_eV": -2.06, "lower_mark_eV": -4.1, "upper_mark_eV": -0.8}, "Ir 5d": {"electrons_per_atom": 8.1, "centre_eV": -3.41, "lower_mark_eV": -6.0, "upper_mark_eV": -0.7}, "Ge 4s": {"electrons_per_atom": 1.5, "centre_eV": -9.84, "lower_mark_eV": -11.8, "upper_mark_eV": -3.0}, "Ge 4p": {"electrons_per_atom": 3.0, "centre_eV": -5.11, "lower_mark_eV": -7.5, "upper_mark_eV": -2.3}}, "states_at_the_fermi_level_per_eV_per_atom": 0.56, "mean_states_per_eV_per_atom_in_ranges_from_the_fermi_level": {"−1.5 to 0 eV": 1.71, "−0.3 to 0 eV": 0.47, "0 to 0.3 eV": 0.53, "0 to 1.5 eV": 0.47}, "shares_at_the_fermi_level_percent": {"Ni 3d": 84, "Ir 5d": 12, "Ge 4p": 3, "the rest": 2}, "states_at_the_fermi_level_per_eV_per_atom_of_its_element": {"Ni 3d": 0.75, "Ir 5d": 0.52, "Ge 4s": 0.005, "Ge 4p": 0.06}}, "structure": {"cell": {"a": 5.128, "b": 10.201, "c": 3.572}, "sites": [["Ni", "2a", 0, 0, 0], ["Ni", "4g", 0.0131, 0.247, 0], ["Ni", "4h", 0.236, 0.8691, 0.5], ["Ir", "2c", 0, 0.5, 0], ["Ge", "4h", 0.2487, 0.1265, 0.5]], "relaxed_in": "r²SCAN", "starting_structure": "a calculated one from the Alexandria database"}, "ground_state": {"method": "r²SCAN", "program": "our DFT code", "energy_above_hull_meV_per_atom": 25, "magnetic_order": "ferromagnetic"}, "notes_on_the_results": {"notes": ["Within 1.5 eV of the Fermi level the density of states, per eV and atom and averaged over about 0.1 eV, is highest (3.00) at −1.40 eV. It stays above half of that from −1.73 to −0.73 eV, which reaches beyond those 1.5 eV. Within 1.5 eV of the Fermi level it is lowest (0.42) at +0.60 eV.", "The remaining notes are on the crystal's structure and ground state.", "DFT often gives a metal weak moments that the real one lacks, so this one's may not be real."]}, "run_times": {"this_property": ["Our DFT code, r²SCAN single point with density of states (16 atoms, 280 k-points, 1,638-point k-mesh for the density of states, spin-polarised): 2.7 min on 16 vCPUs (AMD EPYC)."]}}